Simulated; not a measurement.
{"formula": "ZrGeO4", "space_group": "I4_1/a", "property": "the thermal expansion, the Grüneisen parameter, and the volume and bulk modulus when warm", "method": {"name": "quasi-harmonic phonons, starting from the crystal as relaxed in r²SCAN", "program": "The DFT code; the learned potential PET-OMAD; the learned potential PET-MAD; the learned potential PET-OMat", "settings": {"functional": "PBEsol", "axes": false}, "run_in": "PBEsol", "by_quantity": ["bulk modulus: PBEsol, Reuss's bound at 300 K, on the crystal relaxed again in that", "Grüneisen parameter: PBEsol, quasi-harmonic to first order, at 300 K, on the crystal relaxed again in that", "heat capacity: PBEsol, quasi-harmonic to first order, at constant pressure, with the electrons' part, if any, at 300 K, on the crystal relaxed again in that", "linear thermal expansion: PBEsol, quasi-harmonic to first order, at 300 K, on the crystal relaxed again in that; a mean over directions", "mean linear thermal expansion: PBEsol, quasi-harmonic to first order, on the crystal relaxed again in that; a mean over directions"], "in_general": "Phonons at a few wavevectors are calculated with the crystal pulled and pushed, after relaxing it in the chosen functional. Grüneisen's relation gives the expansion, at the volume of 0 K. Further anharmonicity and magnetic disorder are left out. For 50 simple crystals at 300 K, PBEsol and r²SCAN were typically 5–10% off measurement, and one time in ten a quarter off (Adachi, 2009; Corruccini and Gniewek, 1961; others). The DFT code gives the forces and stresses. Our own scripts take the compliance and the phonons by finite differences, and sum over the modes. Learned potentials, on structures that they relaxed, usually guide the choice of wavevectors and swelling.", "caveats": ["Learned potentials only chose its wavevectors and screened its stability.", "This first-order formula was chosen here over the full quasi-harmonic one because it matched measured expansions better, and this crystal may have been among those compared."]}, "caution": "Some of these results are doubtful; see the notes after them.", "values": {"mean_linear_thermal_expansion_at_300_K_by_PBEsol_in_10⁻⁶/K": 5.0, "mean_linear_thermal_expansion_from_300_to_1000_K_by_PBEsol_in_10⁻⁶/K": 6.4, "mean_Grüneisen_parameter_at_300_K_by_PBEsol": 1.13, "thermal_pressure_coefficient_at_300_K_by_PBEsol_in_MPa/K": 3.24, "Reuss_bulk_modulus_at_300_K_by_PBEsol_in_GPa": "212.5 (and 220.7 at 0 K without vibrations)", "heat_capacity_at_constant_pressure_at_300_K_by_PBEsol_in_J/(K·mol_of_atoms)": 18.3, "volume_at_300_K_with_vibrations_by_PBEsol_in_Å³_per_atom": "10.49 (and 10.40 without them)", "mean_linear_thermal_expansion_at_300_K_in_the_full_quasi-harmonic_approximation_by_PBEsol_in_10⁻⁶/K": 5.1, "share_of_the_positive_part_of_the_expansion_at_300_K_that_modes_with_a_negative_Grüneisen_parameter_cancel_by_PBEsol_in_%": 0}, "structure": {"origin_choice": 2, "cell": {"a": 4.872, "c": 10.595}, "sites": [["Zr", "4a", 0, 0.25, 0.125], ["Ge", "4b", 0, 0.25, 0.625], ["O", "16f", 0.172, 0.0166, 0.2935]], "relaxed_in": "r²SCAN", "starting_structure": "a measured one from the Crystallography Open Database"}, "notes_on_the_results": {"notes": ["Thermal expansion, quasi-harmonic to first order, in the DFT code with PBEsol, after relaxing the crystal again in that method, to 10.40 Å³ per atom. The phonons are frozen waves at one special wavevector, in a supercell of 24 atoms, with the crystal pulled and pushed by up to 0.8%. The wavevectors were chosen by the learned potentials PET-OMAD and PET-MAD, which give 5.4 and 4.9 × 10⁻⁶/K for the mean coefficient, on structures that the potentials relaxed and DFT didn't. In our tests such a set typically missed a denser one's mean coefficient by 1%, and one time in ten by 4%.", "At 300 K the mean linear coefficient is 5.0 × 10⁻⁶/K. The mean coefficient is 1.5 at 100 K, 3.7 at 200 K, 5.8 at 400 K, 6.3 at 500 K, 6.7 at 700 K, 7.0 at 1000 K and 7.1 at 1300 K, and averages 6.4 from 300 to 1000 K. The modes and the stiffness are kept as at 0 K, so a real crystal's coefficient usually rises further when hot.", "At 300 K the coefficient is the mean Grüneisen parameter, 1.13, times the heat capacity, 2.88 J/(K cm³), over three times the bulk modulus, 214.5 GPa by Reuss's bound, all at the volume that zero-point motion gives at 0 K. The first two multiply to the thermal pressure coefficient, by which the pressure rises at fixed volume: 3.24 MPa/K. The full quasi-harmonic approximation, which lets the crystal soften as it swells and here, as a simplification, takes each frequency as a straight line in the strain, gives 5.1 × 10⁻⁶/K, and in insulators tends to overshoot.", "The lowest third of the modes, at 186 cm⁻¹ on average and with 37% of their kinetic energy on O, have a Grüneisen parameter of 0.73, and add 1.4 × 10⁻⁶/K to the mean coefficient. For the middle third (366 cm⁻¹, 72% on O) those are 1.48 and 2.4, and for the highest (649 cm⁻¹, 91% on O) 1.31 and 1.3. In our test, a finer set of wavevectors typically moved such a parameter by under 0.1, but by up to 0.4, and a frequency by up to 6%. No mode at these wavevectors has a negative Grüneisen parameter.", "Zero-point motion changes the static crystal's volume by +0.67%, and warming to 300 K by a further +0.23%, which makes 10.49 Å³ per atom. That takes the bulk modulus from the static crystal's 220.7 GPa to 212.5. The heat capacity at 300 K is 18.2 J/(K·mol of atoms) at constant volume, and 18.3 at constant pressure.", "The calculated modes' frequencies follow, in cm⁻¹ at the volume of 0 K, with each one's Grüneisen parameter under an even pressure in brackets. At q = (1/2, 1/2, 0): 2 × 131 (1.02), 2 × 141 (0.99), 2 × 171 (0.60), 2 × 180 (0.87), 2 × 231 (0.58), 2 × 259 (0.28), 2 × 275 (1.19), 2 × 292 (1.54), 2 × 354 (1.51), 2 × 372 (1.17), 2 × 425 (1.94), 2 × 478 (1.63), 2 × 504 (1.23), 2 × 525 (1.30), 2 × 658 (1.47), 2 × 687 (1.41), 2 × 754 (1.21), 2 × 764 (1.25). Here q is in the reciprocal axes of the conventional cell.", "In DFT the crystal is stable at the wavevectors that were calculated, near the volume that zero-point motion gives it, and hasn't been tested elsewhere. It is stable throughout the zone in the learned potentials PET-OMAD, PET-MAD and PET-OMat, on structures that the potentials relaxed and DFT didn't. Left out are defects, melting and other changes of phase, and any anharmonicity beyond the modes' shift with strain."], "on_the_method": {"caveats": ["The wavevectors were chosen by the learned potentials PET-OMAD and PET-MAD, which give 5.4 and 4.9 × 10⁻⁶/K for the mean coefficient, on structures that the potentials relaxed and DFT didn't. In our tests such a set typically missed a denser one's mean coefficient by 1%, and one time in ten by 4%.", "For the middle third (366 cm⁻¹, 72% on O) those are 1.48 and 2.4, and for the highest (649 cm⁻¹, 91% on O) 1.31 and 1.3. In our test, a finer set of wavevectors typically moved such a parameter by under 0.1, but by up to 0.4, and a frequency by up to 6%."]}}, "run_times": {"this_calculation": ["PBEsol single point, 34 runs: from 7 s (12 atoms, 75 k-points) to 45 s (24 atoms, 48 k-points) on 4 vCPUs (Intel Xeon), summing to 15 min.", "PBEsol relaxation (12 atoms, 75 k-points, 5 steps): 11 s on 4 vCPUs (Intel Xeon).", "The learned potential PET-OMAD, relaxation, and quasi-harmonic phonons in supercells (12-atom unit cell): 77 s on 4 vCPUs (AMD EPYC).", "The learned potential PET-MAD, relaxation, and quasi-harmonic phonons in supercells (12-atom unit cell): 99 s on 4 vCPUs (AMD EPYC).", "The learned potential PET-OMat, relaxation, and quasi-harmonic phonons in supercells (12-atom unit cell): 75 s on 4 vCPUs (AMD EPYC).", "Together these used 78 vCPU-minutes."]}}